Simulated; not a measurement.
{"formula": "InAl3P4", "space_group": "P-43m", "property": "a dopant's or impurity's charge states, levels and formation energy", "of": {"defect": "W on In's site"}, "series": ["Guests on In's site in InAl3P4 (P-43m)", "W on In's site in different crystals"], "results": {"r²SCAN": {"method": {"name": "r²SCAN supercell at one k-point, searched from several starting structures in PBEsol, corrected for its size, and set against HSE06's band edges, with the energies of the states that are stable or nearly so from a larger supercell of 96 atoms", "program": "VASP 6.6.1 for the supercells and the alignment of the band edges, and our DFT code for the host's permittivities, gap in HSE06 and competing phases, with our own scripts for the search, the relaxations and the size correction", "known_error": "As it's run here, against 33 measured levels of 4d and 5d metals on a site (21 in Si or Ge), this method was 0.18 eV off on average, or 14% of the gap (35% at worst), and mostly too high, where guessing mid-gap is 26% off. Any that it didn't find in the gap (5) count as at its edge. That passed our mark. The tests of the method as it's run here weren't blind: the calculation, and our rules for which values count, were refined after results on those cases had been seen, though nothing was fitted to them. Formation energies were checked only for 8 interstitial 3d metals in Si, and were 0.43 eV (16%) from measured ones on average, and mostly too low.", "formation_energies": "They are VASP's, all lowered by 0.09 eV, which is our DFT code's difference from it on single points at a charge of +1, each with its own elements. That is because VASP's PAW files here are lighter."}, "values": {"host_band_gap_in_HSE06_eV": 2.4, "stable_charges": [2, 1, 0, -1], "transition_levels": [{"charges": "+2/+1", "above_valence_band_eV": 0.14, "below_conduction_band_eV": 2.27}, {"charges": "+1/0", "above_valence_band_eV": 1.63, "below_conduction_band_eV": 0.77}, {"charges": "0/-1", "above_valence_band_eV": 2.16, "below_conduction_band_eV": 0.24}], "formation_energy_with_fermi_level_at_valence_band_top_eV": {"+3": 1.65, "+2": 1.45, "+1": 1.59, "0": 3.23, "-1": 5.39, "-2": 8.13}, "formation_energy_with_fermi_level_in_mid_gap_eV": 2.79, "growth_for_these_energies": {"favours_the_defect": "most", "chemical_potentials_from_elements_at_0_K_eV": {"W": -0.43, "In": -0.35}, "in_equilibrium_with": ["the phases into which the crystal would decompose, in its place", "solid InP from the Materials Project", "solid WP (structure by analogy)"]}, "unpaired_electrons": {"+2": 1, "+1": 2, "0": null, "-1": null}, "capture_of_a_carrier": {"charge_before": 0, "captures": "hole", "zero_phonon_line_eV": 1.63, "relaxation_energy_eV": 0.1, "mean_phonon_energy_meV": null, "huang_rhys_factor": null, "classical_barrier_to_nonradiative_capture_eV": null, "emission_peak_if_radiative_eV": 1.53, "emission_width_at_300_K_eV": 0.17}}, "bader_charges": {"method": "Bader's partition of r²SCAN's density in our DFT code, on VASP's structures and spins, in units of e. They are usually much smaller than formal charges.", "by_the_cell's_charge": {"+2": {"guest": 1.25, "atom_that_it_replaces": 0.95, "nearest_neighbours": [{"element": "P", "count": 4, "mean_charge": -1.63, "in_the_perfect_crystal": -1.89}]}, "+1": {"guest": 1.17, "atom_that_it_replaces": 0.95, "nearest_neighbours": [{"element": "P", "count": 4, "mean_charge": -1.76, "in_the_perfect_crystal": -1.89}]}, "0": {"guest": 1.02, "atom_that_it_replaces": 0.95, "nearest_neighbours": [{"element": "P", "count": 4, "mean_charge": -1.85, "in_the_perfect_crystal": -1.89}]}, "−1": {"guest": 0.86, "atom_that_it_replaces": 0.95, "nearest_neighbours": [{"element": "P", "count": 4, "mean_charge": -1.93, "in_the_perfect_crystal": -1.89}]}}}, "second_code": {"method": "Our DFT code repeated the stable states in r²SCAN as single points on VASP's structures and spins, with its own PAW files and its own energies of the elements. It then searched each for a lower electronic state, with the spin free and the atoms held. The structures, the band edges, any change in a larger supercell and any hydrogen-like estimate are taken from the first calculation, so those aren't checked.", "levels_above_valence_band": {"(+2/+1)": {"VASP_eV": 0.14, "dft_eV": 0.15, "difference_as_percent_of_the_gap": 0.4}, "(+1/0)": {"VASP_eV": 1.63, "dft_eV": 1.64, "difference_as_percent_of_the_gap": 0.4}, "(0/−1)": {"VASP_eV": 2.16, "dft_eV": 2.18, "difference_as_percent_of_the_gap": 0.6}}, "formation_energy_from_the_elements_in_mid_gap": {"VASP_eV": 2.79, "dft_eV": 2.7, "difference_as_percent": -3.2}, "search_by_charge": {"+2": "It found no state more than 0.05 eV lower.", "+1": "It found no state more than 0.05 eV lower.", "0": "It found no state more than 0.05 eV lower.", "−1": "It found no state more than 0.05 eV lower."}}, "g0w0": {"method": "Our DFT code ran G₀W₀ from r²SCAN, without spin–orbit coupling, on the host's own cell, with a k-mesh of 3×3×3, and on the defect's closed shells, with the supercell's 48 sites and one k-point. A closed shell's quasiparticle gives the level with the atoms held, and our own code corrects that for the cell's size, taking its charge as a point. VASP's energy of the relaxation that follows is added where an electron leaves, and subtracted where one arrives. A level that takes several electrons at once is the mean of its steps. These levels weren't converged in the cell's size or checked against measurements, and a d or f level can depend strongly on the functional from which G₀W₀ starts.", "host's_gap_eV": 2.68, "levels": {"(0/−1)": {"r²SCAN's_level_as_percent_of_HSE06's_gap": 90, "G₀W₀'s_level_above_its_valence_band_eV": 2.38, "as_percent_of_its_gap": 89, "steps": [{"from_charge": -1, "to_charge": 0, "G₀W₀'s_level_with_the_atoms_held_eV": 2.37, "r²SCAN's_relaxation_energy_eV": 0.08, "change_in_a_larger_supercell_eV": -0.07}]}}}}, "HSE06": {"method": {"name": "HSE06 supercell at one k-point, with the atoms relaxed from where r²SCAN left them after a search in PBEsol, and also from where the other hybrid did, and corrected for its size, with r²SCAN's changes of energy in a larger supercell of 96 atoms", "program": "Our DFT code, after the semilocal runs in VASP 6.6.1, with our own scripts for the search, the relaxations and the size correction", "known_error": "As it's run here, against 33 measured levels of 4d and 5d metals on a site (21 in Si or Ge), this method was 0.12 eV off on average, or 10% of the gap (32% at worst), and mostly too high, where guessing mid-gap is 26% off. Any that it didn't find in the gap (6) count as at its edge. That passed our mark. The tests of the method as it's run here weren't blind: the calculation, and our rules for which values count, were refined after results on those cases had been seen, though nothing was fitted to them."}, "values": {"host_band_gap_eV": 2.4, "stable_charges": [2, 1, 0, -1], "transition_levels": [{"charges": "+2/+1", "above_valence_band_eV": 0.02, "below_conduction_band_eV": 2.38}, {"charges": "+1/0", "above_valence_band_eV": 1.55, "below_conduction_band_eV": 0.85}, {"charges": "0/-1", "above_valence_band_eV": 2.13, "below_conduction_band_eV": 0.27}], "capture_of_a_carrier": {"charge_before": 0, "captures": "hole", "zero_phonon_line_eV": 1.55, "relaxation_energy_eV": 0.12, "mean_phonon_energy_meV": null, "huang_rhys_factor": null, "classical_barrier_to_nonradiative_capture_eV": null, "emission_peak_if_radiative_eV": 1.43, "emission_width_at_300_K_eV": 0.19}}}, "DD-RSH-CAM": {"method": {"name": "DD-RSH-CAM supercell at one k-point, with the atoms relaxed from where r²SCAN left them after a search in PBEsol, and corrected for its size, with r²SCAN's changes of energy in a larger supercell of 96 atoms", "program": "Our DFT code, after the semilocal runs in VASP 6.6.1, with our own scripts for the search, the relaxations and the size correction", "known_error": "As it's run here, against 31 measured levels of 4d and 5d metals on a site (21 in Si or Ge), this method was 0.17 eV off on average, or 13% of the gap (32% at worst), and mostly too high, where guessing mid-gap is 25% off. Any that it didn't find in the gap (6) count as at its edge. That passed our mark. It gave no value for 2 more. The tests of the method as it's run here weren't blind: the calculation, and our rules for which values count, were refined after results on those cases had been seen, though nothing was fitted to them."}, "values": {"host_band_gap_eV": 2.55, "stable_charges": [2, 1, 0, -1], "transition_levels": [{"charges": "+2/+1", "above_valence_band_eV": 0.03, "below_conduction_band_eV": 2.52}, {"charges": "+1/0", "above_valence_band_eV": 1.62, "below_conduction_band_eV": 0.93}, {"charges": "0/-1", "above_valence_band_eV": 2.22, "below_conduction_band_eV": 0.33}], "capture_of_a_carrier": {"charge_before": 0, "captures": "hole", "zero_phonon_line_eV": 1.62, "relaxation_energy_eV": 0.2, "mean_phonon_energy_meV": 41, "huang_rhys_factor": 4.8, "classical_barrier_to_nonradiative_capture_eV": 2.53, "emission_peak_if_radiative_eV": 1.42, "emission_width_at_300_K_eV": 0.26}}}}, "agreement": "The functionals r²SCAN, HSE06 and DD-RSH-CAM agree that this defect can turn positive (a donor level) or negative (an acceptor level), and that it is stable at a charge of +2, +1, 0 and −1. A level counts here however deep it is, and needn't dope the crystal. Of the levels that can be compared, (+2/+1) differs most: r²SCAN, HSE06 and DD-RSH-CAM put it 6%, 1% and 1% of the way up their gaps, and differ by 5% of the gap. These results aren't independent: the hybrids start from r²SCAN's structures and spins, or from each other's, and try no other charge, and r²SCAN takes HSE06's band edges. At a charge of 0 their spins differ, with a net moment of 1 μB in r²SCAN, 1 μB in HSE06 and 3 μB in DD-RSH-CAM. At a charge of −1 their spins differ, with a net moment of 0 μB in r²SCAN, 4 μB in HSE06 and 4 μB in DD-RSH-CAM.", "formation_energy_from_the_elements_in_mid_gap": {"about": "The guest comes from its element at 0 K, and any atom that it replaces returns to its own, so no compound limits their chemical potentials. The Fermi level is in the middle of HSE06's gap, and each method has its own lowest charge there. The elements have r²SCAN's structures and magnetic orders in each method, but for weak moments and moves worth under 0.05 eV, and any change that r²SCAN found in a larger supercell is added in each, unless the notes on HSE06 say otherwise. Unless it's noted otherwise, the r²SCAN and rev-vdW-DF2 values are VASP's, shifted by our DFT code's difference from it on single points in r²SCAN. The HSE06 value comes from the same code and supercells as its levels, with no dispersion forces. The rev-vdW-DF2 value comes from single points in VASP on r²SCAN's structures and spins, at each charge within 0.5 eV of the lowest in r²SCAN. HSE06's and rev-vdW-DF2's formation energies haven't been checked against measurements. HSE06's value rests on elemental W, and a hybrid is poorly suited to a metal with partly filled d bands.", "r²SCAN": {"program": "VASP, shifted towards our DFT code", "charge": 1, "energy_eV": 2.7}, "HSE06": {"program": "our DFT code", "charge": 1, "energy_eV": 2.83, "by_charge_with_fermi_level_at_valence_band_top_eV": {"+2": 1.62, "+1": 1.63, "0": 3.18, "−1": 5.32}}, "rev-vdW-DF2": {"program": "VASP, shifted towards our DFT code", "charge": 1, "energy_eV": 2.77}, "agreement": {"on_the_sign": "they agree", "spread_eV": 0.13, "spread_as_percent_of_the_mean_size": 5}}, "explaining_quantities": {"about": "These are for the first supercell, and the charges that came out stable, except those whose energy is only an estimate. Each functional relaxes from the last one's structure, and stops once it's predicted to gain under 8 meV more (16 in r²SCAN, after its first step), so distances may be a few hundredths of an Å off its own minimum, or still the last one's. One k-point can split bonds that should be equal, by as much as 6% for a soft centre in a narrow gap, and so a splitting of that size doesn't show a real distortion. A guest's move off its site may be false too. Orbitals are Kohn–Sham ones at the supercell's one k-point, which misses the band edges, and count from that functional's own valence-band top with no correction for the cell's charge, so they aren't transition levels. The nearest atoms needn't all be bonded.", "host_band_edges_on_r²SCAN's_structure_with_the_mean_potentials_aligned": {"r²SCAN": {"valence_band_top_eV": 0.0, "conduction_band_bottom_eV": 2.06}, "HSE06": {"valence_band_top_eV": -0.28, "conduction_band_bottom_eV": 2.12}}, "host_static_permittivity_in_r²SCAN_principal_values": [10.2, 10.2, 10.2], "r²SCAN": {"moments_and_shares": "within VASP's atomic spheres", "nearest_atoms_of_the_replaced_atom_Å": {"P": [2.52, 2.52, 2.52, 2.52]}, "by_charge": {"+2": {"nearest_atoms_Å": {"P": [2.36, 2.37, 2.37, 2.37]}, "guest_off_its_site_Å": 0.01, "largest_move_of_a_host_atom_Å": 0.17, "the_cell's_moment_μB": 1, "moment_on_the_guest_μB": 0.82, "highest_filled_orbital": {"eV": 0.0, "percent_on_the_guest": 66}, "lowest_empty_orbital": {"eV": 0.34, "percent_on_the_guest": 72}}, "+1": {"nearest_atoms_Å": {"P": [2.39, 2.39, 2.4, 2.4]}, "guest_off_its_site_Å": 0.01, "largest_move_of_a_host_atom_Å": 0.13, "the_cell's_moment_μB": 2, "moment_on_the_guest_μB": 1.55, "highest_filled_orbital": {"eV": 0.15, "percent_on_the_guest": 70}, "lowest_empty_orbital": {"eV": 1.62, "percent_on_the_guest": 81}}, "0": {"is_settled": false, "nearest_atoms_Å": {"P": [2.39, 2.39, 2.39, 2.39]}, "guest_off_its_site_Å": 0.0, "largest_move_of_a_host_atom_Å": 0.14, "the_cell's_moment_μB": 1, "moment_on_the_guest_μB": 0.78, "highest_filled_orbital": {"eV": 1.49, "percent_on_the_guest": 82}, "lowest_empty_orbital": {"eV": 1.91, "percent_on_the_guest": 81}}, "-1": {"is_settled": false, "nearest_atoms_Å": {"P": [2.37, 2.37, 2.38, 2.38]}, "guest_off_its_site_Å": 0.0, "largest_move_of_a_host_atom_Å": 0.15, "the_cell's_moment_μB": 0, "highest_filled_orbital": {"eV": 1.78, "percent_on_the_guest": 82}, "lowest_empty_orbital": {"eV": 2.34, "percent_on_the_guest": 48}}}}, "HSE06": {"moments_and_shares": "Hirshfeld's and Voronoi's, in our DFT code", "nearest_atoms_of_the_replaced_atom_Å": {"P": [2.52, 2.52, 2.52, 2.52]}, "by_charge": {"+2": {"nearest_atoms_Å": {"P": [2.34, 2.34, 2.35, 2.34]}, "guest_off_its_site_Å": 0.03, "largest_move_of_a_host_atom_Å": 0.2, "the_cell's_moment_μB": 1, "moment_on_the_guest_μB": 0.76, "highest_filled_orbital": {"eV": -0.13, "percent_on_the_guest": 35}, "lowest_empty_orbital": {"eV": 0.83, "percent_on_the_guest": 46}}, "+1": {"nearest_atoms_Å": {"P": [2.37, 2.38, 2.38, 2.38]}, "guest_off_its_site_Å": 0.02, "largest_move_of_a_host_atom_Å": 0.15, "the_cell's_moment_μB": 2, "moment_on_the_guest_μB": 1.47, "highest_filled_orbital": {"eV": 0.03, "percent_on_the_guest": 40}, "lowest_empty_orbital": {"eV": 2.02, "percent_on_the_guest": 33}}, "0": {"nearest_atoms_Å": {"P": [2.37, 2.37, 2.38, 2.38]}, "guest_off_its_site_Å": 0.02, "largest_move_of_a_host_atom_Å": 0.15, "the_cell's_moment_μB": 1, "moment_on_the_guest_μB": 0.73, "highest_filled_orbital": {"eV": 1.32, "percent_on_the_guest": 53}, "lowest_empty_orbital": {"eV": 2.44, "percent_on_the_guest": 26}}, "-1": {"nearest_atoms_Å": {"P": [2.43, 2.44, 2.44, 2.44]}, "guest_off_its_site_Å": 0.01, "largest_move_of_a_host_atom_Å": 0.11, "the_cell's_moment_μB": 4, "moment_on_the_guest_μB": 2.5, "highest_filled_orbital": {"eV": 1.68, "percent_on_the_guest": 37}, "lowest_empty_orbital": {"eV": 2.52, "percent_on_the_guest": 34}}}}, "DD-RSH-CAM": {"moments_and_shares": "Hirshfeld's and Voronoi's, in our DFT code", "nearest_atoms_of_the_replaced_atom_Å": {"P": [2.52, 2.52, 2.52, 2.52]}, "by_charge": {"+2": {"nearest_atoms_Å": {"P": [2.35, 2.35, 2.35, 2.35]}, "guest_off_its_site_Å": 0.02, "largest_move_of_a_host_atom_Å": 0.19, "the_cell's_moment_μB": 1, "moment_on_the_guest_μB": 0.81, "highest_filled_orbital": {"eV": -0.24, "percent_on_the_guest": 30}, "lowest_empty_orbital": {"eV": 0.99, "percent_on_the_guest": 45}}, "+1": {"nearest_atoms_Å": {"P": [2.37, 2.37, 2.38, 2.38]}, "guest_off_its_site_Å": 0.02, "largest_move_of_a_host_atom_Å": 0.16, "the_cell's_moment_μB": 2, "moment_on_the_guest_μB": 1.51, "highest_filled_orbital": {"eV": -0.12, "percent_on_the_guest": 36}, "lowest_empty_orbital": {"eV": 2.2, "percent_on_the_guest": 32}}, "0": {"nearest_atoms_Å": {"P": [2.4, 2.4, 2.41, 2.41]}, "guest_off_its_site_Å": 0.07, "largest_move_of_a_host_atom_Å": 0.16, "the_cell's_moment_μB": 3, "moment_on_the_guest_μB": 2.05, "highest_filled_orbital": {"eV": 1.34, "percent_on_the_guest": 35}, "lowest_empty_orbital": {"eV": 2.47, "percent_on_the_guest": 31}}, "-1": {"nearest_atoms_Å": {"P": [2.44, 2.44, 2.44, 2.44]}, "guest_off_its_site_Å": 0.0, "largest_move_of_a_host_atom_Å": 0.12, "the_cell's_moment_μB": 4, "moment_on_the_guest_μB": 2.55, "highest_filled_orbital": {"eV": 1.64, "percent_on_the_guest": 36}, "lowest_empty_orbital": {"eV": 2.71, "percent_on_the_guest": 33}}}}}, "structure": {"host": {"relaxed_in": "r²SCAN", "relaxed_by": "our DFT code", "cell": {"a": 5.579}, "sites": [["In", "1a", 0, 0, 0], ["Al", "3c", 0, 0.5, 0.5], ["P", "4e", 0.261, 0.261, 0.261]], "starting_structure": "an ordered model of a disordered alloy, made by putting other elements into a structure from the Materials Project or the Crystallography Open Database and relaxing it with the learned potential PET-OMat"}, "defect_in_r²SCAN": {"supercell_vectors_Å": [[-5.579, -5.579, 5.579], [-5.579, 5.579, 5.579], [-5.579, 0.0, -11.159]], "the_16_nearest_atoms_from_the_guest_by_charge_Å": {"+2": [["P", 1.37, 1.39, 1.34], ["P", 1.36, -1.39, -1.34], ["P", -1.37, 1.39, -1.34], ["P", -1.37, -1.39, 1.34], ["Al", 0.07, -2.79, 2.79], ["Al", -0.07, -2.79, -2.8], ["Al", 2.81, -0.06, 2.79], ["Al", -2.79, 0.06, 2.81], ["Al", -0.04, 2.8, 2.81], ["Al", -2.8, -0.06, -2.8], ["Al", -2.8, -2.8, -0.07], ["Al", 2.81, -2.8, 0.06], ["Al", 0.05, 2.79, -2.82], ["Al", 2.8, 0.06, -2.82], ["Al", -2.82, 2.81, 0.05], ["Al", 2.82, 2.81, -0.06]], "+1": [["P", 1.38, 1.38, 1.38], ["P", -1.38, 1.38, -1.38], ["P", 1.39, -1.38, -1.38], ["P", -1.39, -1.38, 1.38], ["Al", 0.04, -2.78, 2.78], ["Al", -0.04, -2.78, -2.79], ["Al", -2.79, -2.79, -0.04], ["Al", 2.79, -2.79, 0.04], ["Al", -0.03, 2.79, 2.79], ["Al", 0.03, 2.79, -2.8], ["Al", 2.8, -0.03, 2.79], ["Al", -2.8, -0.03, -2.79], ["Al", 2.8, 2.79, -0.04], ["Al", -2.8, 2.79, 0.04], ["Al", -2.79, 0.04, 2.8], ["Al", 2.79, 0.04, -2.8]], "0, not settled": [["P", 1.38, 1.39, 1.37], ["P", -1.39, 1.39, -1.36], ["P", 1.38, -1.38, -1.37], ["P", -1.39, -1.38, 1.38], ["Al", -0.02, -2.77, -2.77], ["Al", 0.01, -2.77, 2.77], ["Al", 2.77, -0.01, 2.77], ["Al", -2.78, -0.01, -2.77], ["Al", 0.01, 2.78, -2.78], ["Al", 2.77, 0.03, -2.78], ["Al", -0.01, 2.78, 2.78], ["Al", 2.78, -2.78, 0.01], ["Al", -2.78, -2.78, -0.01], ["Al", -2.78, 0.02, 2.79], ["Al", 2.79, 2.79, -0.02], ["Al", -2.79, 2.79, 0.02]], "-1, not settled": [["P", 1.37, 1.37, 1.37], ["P", -1.38, 1.37, -1.36], ["P", 1.38, -1.36, -1.37], ["P", -1.38, -1.36, 1.38], ["Al", 0.01, -2.76, -2.76], ["Al", 0.0, 2.77, -2.76], ["Al", -2.77, 0.01, -2.76], ["Al", -0.01, -2.77, 2.77], ["Al", 2.77, 2.77, 0.0], ["Al", -2.77, -2.77, 0.02], ["Al", 0.0, 2.77, 2.77], ["Al", 2.77, 0.01, 2.77], ["Al", -2.77, 2.77, 0.01], ["Al", 2.77, -2.77, -0.01], ["Al", 2.78, 0.0, -2.77], ["Al", -2.78, 0.0, 2.78]]}}}, "notes": {"on all the methods": ["Charges from +3 to −3 were calculated, in a supercell of 48 atoms whose images lie 9.7 Å apart. There, at one mean-value k-point, away from Γ, VASP relaxed 46 defect structures with PBEsol, and then, with r²SCAN, the best at each charge that the defect held. A relaxation stops, often at its first step in the second functional, once it is predicted to gain under 4 meV more in the first or 8 meV in the second (16 after its first step), and that gain is counted. One that runs out of steps may have up to 50 meV left. The size correction (after Kumagai and Oba) uses a static permittivity of 10.2. Of the structures in PBEsol, 20 began from random distortions, at charges of +3, +2, +1, 0 and −1. Where PBEsol left other forms near the best there, the lowest few were relaxed in r²SCAN too. That stage found no clearly lower state that is counted. Afterwards the best structure was relaxed again in r²SCAN with another net moment: 4 μB at −1, 5 μB at −2 and 4 μB at −3. Such starting structures were picked by the spins that a hybrid or a second code had found in a first pass, by close d orbitals, or by the next charge's new spin. That gave a lower state, in the first supercell by 0.21 eV at −2 (from 1 to 5 μB) and 0.08 eV at −3 (from 0 to 4 μB). At the end the best structure was also tried with the net moment that a hybrid had found in a first pass: 3 μB at 0 and 4 μB at −1. Each was relaxed in r²SCAN in the first supercell and, if it was sound there, in the larger one, which decides. At 0 and −1 it gave no clearly lower state that is counted in r²SCAN.", "Only the nearest neighbours are listed, so longer bonds may be left out.", "Every value leaves out spin–orbit coupling, which in r²SCAN narrows the host's gap by 0.04 eV (2%). It is strong in the 5d shell of W, so any level or spin that involves that shell is less sure.", "The host was relaxed with its symmetry kept. On a coarser k-mesh that both codes took, VASP's gap with the supercell's PAW files differs from our DFT code's in HSE06 by +0.001 eV (+0.1%), and in DD-RSH-CAM by +0.004 eV (+0.1%).", "DD-RSH-CAM's share of exact exchange comes from the electronic permittivity in r²SCAN, and wasn't made self-consistent. Fitted to the screening in the random-phase approximation on r²SCAN's bands, its inverse range is 1.23 Å⁻¹.", "The search can still miss a lower structure. In 91 settled defects of a random sample, twelve further random starting structures at each charge that they held lowered the least energy at some Fermi level by over 0.1 eV in 11, in r²SCAN's first supercell. The median of those falls was 0.4 eV (17% of the gap), and the largest 1.9 eV. Counting unstable charges too, 27 of 424 states fell by over 0.1 eV. This record's values include no such further random structures.", "To scale any error here, 0.1 eV is 4.2% of this crystal's gap in HSE06. The tests and other runs of ours that the methods' notes cite mostly used earlier builds of the programs."], "on r²SCAN": ["At a charge of −1, HSE06's search found another spin lower, by up to 0.23 eV. That may not have been run or counted in r²SCAN, so its energy there may be too high, and a level wrong or missing.", "Aligned by the mean electrostatic potential, HSE06's valence-band top lies 0.28 eV below r²SCAN's, and its conduction-band bottom 0.06 eV above r²SCAN's, whose gap is 2.06 eV with the supercell's settings. Unless it is said below, a deep level stays put while those edges move, so its depth changes by that edge's shift.", "With r²SCAN, VASP also relaxed the states that are stable or nearly so in a larger supercell, of 96 atoms whose images lie 13.7 Å apart, and corrected them likewise. That changed their energies by −0.09 eV at +3, −0.06 eV at +2, −0.03 eV at +1, −0.06 eV at 0 and −0.13 eV at −1. The results include those changes, while the structures and the relaxation that follows a capture are the first cell's. Any other charge takes the change of the nearest one that was repeated. Counting from the valence-band top, the first cell alone gave (+2/+1) at 0.11 eV; (+1/0) at 1.66 eV; (0/−1) at 2.24 eV.", "At a charge of +2, with one unpaired electron and 84% of the atoms' spin on one W, it has 4 P at 2.37 Å, where In had 4 P at 2.52 Å. At a charge of +1, with two unpaired electrons and 86% of the atoms' spin on one W, it has 4 P at 2.39 Å, where In had 4 P at 2.52 Å. At a charge of 0, with one unpaired electron and 85% of the atoms' spin on one W, it has 4 P at 2.39 Å, where In had 4 P at 2.52 Å. At a charge of −1, it has 4 P at 2.37 Å, where In had 4 P at 2.52 Å.", "These energies put the crystal 12 meV per atom above its competing phases of other formulas, which is within the functional's error, so it is taken as level with them, which narrows the chemical potentials' range or fixes them.", "At a charge of 0 the defect can capture a hole from the valence-band top, which frees 1.63 eV. The atoms then move, by 0.7 amu^½ Å in mass-weighted distance, and give 0.10 eV to phonons, so the emission peaks at 1.53 eV. Of that relaxation, 0.06 eV is the correction for the cell's size, mostly for the ions' polarisation beyond it. The motion and its forces are only those within the cell. They relax too little within the cell for the phonons' energy to be told from noise, but by a classical estimate the band is 0.17 eV wide at half its height at 300 K. As it came, that energy is 45 meV, for a Huang–Rhys factor of 2.2, which is only for information. The two states' parabolas cross 5.9 eV up, which is the classical barrier to capture without light. Any error in HSE06's gap passes into these energies. This isn't the light of a transition within W's own d or f shells, which wasn't calculated. With so little relaxation the barrier can't be told from noise either. In our tests of an earlier version of this method in GaN, emission peaks were 0.15 to 0.9 eV too low, or 4 to 26% of its gap.", "Where W has a partly filled d or f shell, its levels are less sure, since r²SCAN misplaces such a shell. The spin isn't settled, since in the first supercell, with three unpaired electrons the charge of 0 lies only about 0.03 eV higher than with one; and with four unpaired electrons the charge of −1 lies only about 0.02 eV higher than with none. That near the valence-band top, and at so high a charge, (+2/+1) may not lie in the gap at all, given the error of the correction for the cell's size.", "With the Fermi level at the valence-band top, the formation energy is 11.55 eV at a charge of −3. By these runs that charge is never stable, and in a larger cell the defect may not keep it.", "At a charge of +3, where it isn't stable, the last carriers may be the band's own, which only so small a cell holds near the defect. The level (+2/+1) lies inside r²SCAN's own valence band, and would leave the gap if it moved with that edge to HSE06's. HSE06 often makes so wide a gap too narrow, by a few tenths of an eV or, in the widest, by over 2 eV, so levels may lie further from one edge or both than is given, and one just inside the true gap may be missed. The edges' error also passes into the formation energies of charged states, and of those with a shallow or localised carrier.", "The chemical potentials rest on energies at 0 K in r²SCAN, by our DFT code, of the elements, the host and any competing phases, each relaxed within its symmetry and searched for lower magnetic states in small cells. Those phases were picked from lists of known and predicted crystals by earlier calculations and learned potentials' estimates, so one may have been missed. Unmeasured cells that seem to be only the host with a little of the guest weren't counted.", "The formation energy depends only on the difference between the two chemical potentials, and other pairs may give the same."], "on HSE06": ["Our DFT code then relaxed the perfect cell and 14 of the defect's structures in HSE06, on the same lattice. The perfect cell's atoms moved by up to 0.01 Å, which gained 0.00 eV, and the defect's structures were given the same moves beforehand. The valence-band top and the gap of 2.40 eV are HSE06's by our DFT code for the crystal's own cell, whose atoms were relaxed likewise, but on a k-mesh and with its symmetry kept. That hardly changed the gap.", "At each structure's end our DFT code searched for a lower electronic state, with the net spin free. The atoms were held in that search, so it can miss a state that is lower only once they have moved. At a charge of −1 the state that counts is that search's, with four unpaired electrons, and lies 0.23 eV below the state with two unpaired electrons from which the search began, which is part of its gain on relaxing. At a charge of −3 it found a state 0.08 eV lower, with a net moment of 4.0 μB, which isn't counted, since a carrier is in a band or a wide orbital there, which gains too much by exchange with itself in so small a cell.", "At a charge of 0 the defect was also relaxed from the structure and spin that it has in DD-RSH-CAM, which gave no clearly lower state that it holds tightly.", "With r²SCAN, VASP also relaxed the states that are stable or nearly so in a larger supercell, of 96 atoms whose images lie 13.7 Å apart, and corrected them likewise. That changed their energies by −0.09 eV at +3, −0.06 eV at +2, −0.03 eV at +1, −0.06 eV at 0 and −0.13 eV at −1. HSE06 wasn't run in that cell, and its energies at those charges are given the same changes. Any other charge takes the change of the nearest one that was repeated. But the hybrid's state takes −0.03 eV at −1 instead, which is r²SCAN's change for another of its structures or spins.", "As the Fermi level rises through the gap, the defect's charge goes from +2 to +1, then 0, then −1. (+2/+1) lies 0.02 eV above the valence-band top and 2.38 eV below the conduction-band bottom. (+1/0) lies 1.55 eV above the valence-band top and 0.85 eV below the conduction-band bottom. (0/−1) lies 2.13 eV above the valence-band top and 0.27 eV below the conduction-band bottom.", "Counting from the valence-band top, the study from r²SCAN's energies, in the same gap, has (+2/+1) at 0.14 eV; (+1/0) at 1.63 eV; (0/−1) at 2.16 eV.", "At a charge of +2, with one unpaired electron and 75% of the atoms' spin on one W, it has 4 P at 2.34 Å, where In had 4 P at 2.52 Å. At a charge of +1, with two unpaired electrons and 73% of the atoms' spin on one W, it has 4 P at 2.38 Å, where In had 4 P at 2.52 Å. At a charge of 0, with one unpaired electron and 73% of the atoms' spin on one W, it has 4 P at 2.37 Å, where In had 4 P at 2.52 Å. At a charge of −1, with four unpaired electrons and 62% of the atoms' spin on one W, it has 4 P at 2.44 Å, where In had 4 P at 2.52 Å.", "The defect's own relaxation in HSE06 gained 0.01 eV at +3, 0.01 eV at +2, 0.01 eV at +1, 0.01 eV at 0, 0.24 eV at −1, 0.01 eV at −2 and 0.01 eV at −3.", "At a charge of 0 the defect can capture a hole from the valence-band top, which frees 1.55 eV. The atoms then move, by 0.7 amu^½ Å in mass-weighted distance, and give 0.12 eV to phonons, so the emission peaks at 1.43 eV. Of that relaxation, 0.06 eV is the correction for the cell's size, mostly for the ions' polarisation beyond it. The motion and its forces are only those within the cell. They relax too little within the cell for the phonons' energy to be told from noise, but by a classical estimate the band is 0.19 eV wide at half its height at 300 K. As it came, that energy is 43 meV, for a Huang–Rhys factor of 2.9, which is only for information. The two states' parabolas cross 4.1 eV up, which is the classical barrier to capture without light. Any error in HSE06's gap passes into these energies. This isn't the light of a transition within W's own d or f shells, which wasn't calculated. With so little relaxation the barrier can't be told from noise either. This hybrid's light, as it's calculated here, wasn't checked against measurement.", "Where W has a partly filled d or f shell, its levels are less sure, since its starting structures and spins come from semilocal functionals, and a hybrid too can misplace such a shell. That near the valence-band top, and at so high a charge, (+2/+1) may not lie in the gap at all, given the error of the correction for the cell's size.", "HSE06 often makes so wide a gap too narrow, by a few tenths of an eV or, in the widest, by over 2 eV, so levels may lie further from one edge or both than is given, and one just inside the true gap may be missed."], "on DD-RSH-CAM": ["Our DFT code then relaxed the perfect cell and 13 of the defect's structures in DD-RSH-CAM, on the same lattice. The perfect cell's atoms hardly moved. The valence-band top and the gap of 2.55 eV are DD-RSH-CAM's by our DFT code for the crystal's own cell, whose atoms were relaxed likewise, but on a k-mesh and with its symmetry kept. That hardly changed the gap. DD-RSH-CAM's share of exact exchange falls from 100% at short range to 13% at long range, which is the inverse of the crystal's electronic permittivity, and is half way between at 0.4 Å.", "At each structure's end our DFT code searched for a lower electronic state, with the net spin free. The atoms were held in that search, so it can miss a state that is lower only once they have moved. At a charge of −1 the state that counts is that search's, with four unpaired electrons, and lies 0.27 eV below the state with two unpaired electrons from which the search began, which is part of its gain on relaxing. At a charge of −3 it found a state 0.10 eV lower, with a net moment of 4.0 μB, which isn't counted, since a carrier is in a band or a wide orbital there, which gains too much by exchange with itself in so small a cell.", "With r²SCAN, VASP also relaxed the states that are stable or nearly so in a larger supercell, of 96 atoms whose images lie 13.7 Å apart, and corrected them likewise. That changed their energies by −0.09 eV at +3, −0.06 eV at +2, −0.03 eV at +1, −0.06 eV at 0 and −0.13 eV at −1. DD-RSH-CAM wasn't run in that cell, and its energies at those charges are given the same changes. Any other charge takes the change of the nearest one that was repeated. But the hybrid's state takes −0.04 eV at 0 and −0.03 eV at −1 instead, which is r²SCAN's change for another of its structures or spins.", "As the Fermi level rises through the gap, the defect's charge goes from +2 to +1, then 0, then −1. (+2/+1) lies 0.03 eV above the valence-band top and 2.52 eV below the conduction-band bottom. (+1/0) lies 1.62 eV above the valence-band top and 0.93 eV below the conduction-band bottom. (0/−1) lies 2.22 eV above the valence-band top and 0.33 eV below the conduction-band bottom.", "Counting from the valence-band top, the study from r²SCAN's energies, in HSE06's gap of 2.4 eV, has (+2/+1) at 0.14 eV; (+1/0) at 1.63 eV; (0/−1) at 2.16 eV. That puts (+2/+1) 2.26 eV, (+1/0) 0.77 eV and (0/−1) 0.24 eV below HSE06's conduction-band bottom.", "At a charge of +2, with one unpaired electron and 79% of the atoms' spin on one W, it has 4 P at 2.35 Å, where In had 4 P at 2.52 Å. At a charge of +1, with two unpaired electrons and 76% of the atoms' spin on one W, it has 4 P at 2.38 Å, where In had 4 P at 2.52 Å. At a charge of 0, with three unpaired electrons and 68% of the atoms' spin on one W, it has 4 P at 2.40 Å, where In had 4 P at 2.52 Å. At a charge of −1, with four unpaired electrons and 64% of the atoms' spin on one W, it has 4 P at 2.44 Å, where In had 4 P at 2.52 Å.", "The defect's own relaxation in DD-RSH-CAM gained 0.02 eV at +3, 0.01 eV at +2, 0.01 eV at +1, 0.01 eV at 0, 0.28 eV at −1, 0.01 eV at −2 and 0.01 eV at −3.", "At a charge of 0 the defect can capture a hole from the valence-band top, which frees 1.62 eV. The atoms then move, by 1.6 amu^½ Å in mass-weighted distance, and give 0.20 eV to phonons, so the emission peaks at 1.42 eV. Of that relaxation, 0.06 eV is the correction for the cell's size, mostly for the ions' polarisation beyond it. The motion and its forces are only those within the cell. By the forces that set off that motion, the phonons' mean energy is 41 meV, and so the Huang–Rhys factor is 4.8. That makes the band 0.21 eV wide at half its height in the cold, and 0.26 eV at 300 K. The two states' parabolas cross 2.5 eV up, which is the classical barrier to capture without light. Any error in DD-RSH-CAM's gap passes into these energies. Stiff modes rule the phonons' mean energy, so the Huang–Rhys factor is a lower bound. This isn't the light of a transition within W's own d or f shells, which wasn't calculated. This hybrid's light, as it's calculated here, wasn't checked against measurement.", "Where W has a partly filled d or f shell, its levels are less sure, since its starting structures and spins come from semilocal functionals, and a hybrid too can misplace such a shell. That near the valence-band top, and at so high a charge, (+2/+1) may not lie in the gap at all, given the error of the correction for the cell's size."]}, "run_times": ["HSE06 single point, with a search for lower states, in our DFT code, 2 runs (48 atoms): 66 to 129 s each on 8 vCPUs (AMD EPYC, Intel Xeon).", "HSE06 relaxation, with a search for lower states, in our DFT code, 15 runs (48 atoms): 46 to 1,600 s each on 8 vCPUs (AMD EPYC, Intel Xeon).", "HSE06 band edges of the host in our DFT code (8 atoms): 6 s on 16 vCPUs (AMD EPYC).", "HSE06 relaxation of the host's own cell in our DFT code (8 atoms): 13 s on 8 vCPUs (AMD EPYC).", "HSE06 band edges of the host in our DFT code (8 atoms): 20 s on 8 vCPUs (Intel Xeon).", "DD-RSH-CAM single point, with a search for lower states, in our DFT code, 2 runs (48 atoms): 91 to 112 s each on 8 vCPUs (AMD EPYC).", "DD-RSH-CAM relaxation, with a search for lower states, in our DFT code, 14 runs (48 atoms): 46 to 2,207 s each on 8 vCPUs (AMD EPYC, Intel Xeon).", "DD-RSH-CAM band edges of the host in our DFT code (8 atoms): 7 s on 16 vCPUs (AMD EPYC).", "DD-RSH-CAM relaxation of the host's own cell in our DFT code (8 atoms): 36 s on 8 vCPUs (Intel Xeon).", "DD-RSH-CAM band edges of the host in our DFT code (8 atoms): 10 s on 8 vCPUs (AMD EPYC).", "HSE06 single point of a reference in our DFT code, 2 runs (1 atoms): 14 to 15 s each on 8 vCPUs (AMD EPYC).", "r²SCAN single point, with a search for lower states, in our DFT code, 5 runs (48 atoms): 22 to 273 s each on 8 vCPUs (AMD EPYC, Intel Xeon).", "r²SCAN single point of a reference in our DFT code, 2 runs (1 atoms): 4 to 7 s each on 8 vCPUs (AMD EPYC).", "G₀W₀ of the host in our DFT code (8 atoms): 8 s on 16 vCPUs (Intel Xeon).", "G₀W₀ of a doped supercell in our DFT code (48 atoms): 27 s on 16 vCPUs (AMD EPYC)."]}